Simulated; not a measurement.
{"subject": "Diffusion of one Ru adatom on Mo(110) with Ga in a quarter of its top layer", "series": ["Adatoms on Mo(110) with Ga in a quarter of its top layer, in which the adatom changes", "Ru adatoms on Mo(110), with a solute in a quarter of its top layer, in which the solute changes"], "substrate": "The cell has Ga₄Mo₆₀ and one adatom, in 10.89 × 10.89 Å at 109°, and is 22.2 Å high. It was cut from the bcc crystal (a = 3.143 Å in r²SCAN+rVV10), with close-packed rows along x, and its lowest 32 atoms are held. The added element's arrangement is a chosen model, p(2×2), and wasn't compared with others, such as mixed, clustered or misfitted ones. The clean slab was relaxed in each semilocal method, also from one random shake, which found nothing lower by over 0.02 eV. No other reconstruction was tried, whatever the real face does.", "method": {"r²SCAN+rVV10": "Plane-wave PAW in the DFT code, with a cutoff of 450 eV (the middle of a smooth one), 3 × 3 k-points centred on Γ, Gaussian smearing of 0.15 eV extrapolated to zero, and a dipole correction. Spin is collinear, with a free moment. Each site and saddle is converged to 0.03 eV/Å on DFT's own forces, and each saddle's DFT curvature along its path is negative or nearly zero, unless a doubt says otherwise. Forces had an SCF tolerance of 1e-6 eV an atom, which is looser than the default. Each energy had the default, and the program's search for lower electronic states.", "PBEsol": "Converged in the same way at its own lattice constant (-0.4%), with a cutoff of 420 eV. Its points began at r²SCAN+rVV10's, and it had no search of its own for other sites or paths.", "RPBE": "Converged in the same way at its own lattice constant (+1.0%), with a cutoff of 420 eV. Its points began at r²SCAN+rVV10's, and it had no search of its own for other sites or paths.", "search": "The learned potential PET-MAD-S v1.6.0 and then PET-OMat-S v1.0.0, corrected to this case's 29 r²SCAN+rVV10 points, proposed the structures. From 14 unlike places it found 2 sites and traced 4 paths between sites, and 5 exchanges with one surface atom, of which DFT followed the lowest if it came within about 0.6 eV of the hops. Every energy here is DFT's, but which sites a saddle joins, and the stability of each point in other directions, rest on that corrected potential.", "left_out": "The energies have no zero-point or thermal part, and no spin–orbit coupling. The cell is neutral, and the surface has no defects but those named."}, "known_errors": ["No measurement on a strained, capped, alloyed or partly covered metal was compared. Against 87 measured barriers on flat faces, mostly of metals, r²SCAN+rVV10's median error is 26% (0.08 eV), more often too high than too low, which misses our mark of 20%. Between cases that share an adatom or a substrate and differ by over 0.1 eV, it has the right order in 169 of 186 pairs, with a mean error of 47% of the mean difference. The measurements have errors too, and those of different laboratories sometimes differ severalfold. On the 67 that all three have, the median errors are 25% in r²SCAN+rVV10, 26% in PBEsol and 19% in RPBE.", "Against 26 measured adsorption energies of metal atoms, nearly all on metals, r²SCAN+rVV10's median error is 26% (0.53 eV; always guessing the measured median gives 15%), and it binds too strongly in 21. That misses our mark of 10%.", "A harder search from other starts, begun on another potential, was made for 24 random cases of this sort. It changed none of 31 barriers by over 0.03 eV, and 2 more had a value in only one of the searches. Rearranged structures are only met by chance, and it met one over 0.1 eV below the usual search's lowest in 1 of those cases. In one its lowest site was 1.6 eV (20%) higher.", "In 15 random cases on flat metals, two more layers with a finer k-mesh and more vacuum changed barriers by a mean of 0.01 eV (2% of their mean size) and at most 0.03 eV, and adsorption energies by a mean of 0.04 eV (1% or less of their mean size) and at most 0.14 eV. In 1 case the larger cell gave no barrier. In one more the two cells' lowest sites were unlike structures, 2.8 eV apart.", "In 11 random cases on flat metals, a wider cell changed barriers by a mean of 0.01 eV (3% of their mean size) and at most 0.07 eV, and adsorption energies by a mean of 0.04 eV (1% of their mean size) and at most 0.11 eV. In one more the two cells' lowest sites were unlike structures, 1.1 eV apart."], "meanings": "An adsorption energy is from the clean slab and the free atom, and is negative where the atom binds. A barrier for hopping is the highest saddle on the lowest route that was found from the adatom's lowest site to a copy of it, less that site's energy. A structure counts as rearranged, and not as a site, if an atom of the slab has left its place, or if the adatom lies over 2 Å below where it would touch the slab from above (by covalent radii). In an exchange the adatom takes a surface atom's place, and that atom becomes the adatom. Its barrier also counts from the lowest site.", "energies_eV": {"barrier for hopping, in the easiest direction": {"r²SCAN+rVV10": 0.97, "PBEsol": 1.017, "RPBE": 0.939}, "barrier for exchange with a surface atom": {"r²SCAN+rVV10": 0.892, "PBEsol": 0.816, "RPBE": 0.85}, "adsorption energy": {"r²SCAN+rVV10": -5.7, "PBEsol": -6.739, "RPBE": -5.286}}, "agreement_between_methods": ["The barrier for hopping spans 0.078 eV among these 3 methods, or 8% of their mean size.", "The adsorption energy spans 1.453 eV among these 3 methods, or 25% of their mean size.", "Of the easiest hop and exchange, exchange is lower in r²SCAN+rVV10, PBEsol and RPBE.", "They agree on the sign of each energy that more than one of them gives."], "rates_per_second": {"about": "At 25, 100, 250 and 400 °C, for crossing one copy of that saddle from the site that its barrier counts from, by transition-state theory with no tunnelling or recrossing. Every method takes r²SCAN+rVV10's prefactors, which treat the adatom alone, on a held slab, as a quantum harmonic oscillator. The prefactors haven't been checked against measurements, and an error of 0.1 eV in a barrier changes a rate 49-fold at 25 °C and 5.6-fold at 400 °C.", "hopping, in the easiest direction": {"prefactor": "1.5e12, 1.5e12, 1.5e12, 1.5e12 (from vibrations of 2.0, 3.5 and 6.3 THz at the site, and 4.6 and 6.3 THz across the saddle)", "r²SCAN+rVV10": "6.0e-5, 1.2e-1, 6.8e2, 8.2e4", "PBEsol": "9.7e-6, 2.8e-2, 2.4e2, 3.7e4", "RPBE": "2.0e-4, 3.1e-1, 1.4e3, 1.4e5", "fastest_over_slowest": "21, 11, 5.6, 3.8"}, "exchange with a surface atom": {"prefactor": "1.5e12, 1.5e12, 1.5e12, 1.5e12 (assumed to be that for hopping in the easiest direction, so these rates may be tenfold off or more)", "r²SCAN+rVV10": "1.3e-3, 1.3e0, 3.8e3, 3.2e5", "PBEsol": "2.4e-2, 1.4e1, 2.1e4, 1.2e6", "RPBE": "6.4e-3, 5.0e0, 9.8e3, 6.5e5", "fastest_over_slowest": "19, 11, 5.4, 3.7"}}, "routes_in_r²SCAN+rVV10": {"barrier for hopping, in the easiest direction": "Routes of this height span the whole plane. On the corrected potential one of them has 2 moves, of 2.8 and 2.6 Å, and advances by (-1.8, 5.1) Å.", "barrier for exchange with a surface atom": "On the corrected potential the Ga atom that is pushed out ends 3.0 Å from where the adatom was."}, "sites_and_saddles_in_r²SCAN+rVV10": {"lowest site": {"place": "a long bridge (the lattice's own site)", "nearest_neighbours_A": "2 Mo at 2.37, 1 Ga at 2.68, 1 Mo at 2.74", "height_over_the_clean_slab's_outermost_atom_A": 1.46, "most_displaced_atom_of_the_slab": "Mo, by 0.13 Å", "adatom's_Bader_charge_e": -0.6, "adatom's_Hirshfeld_moment_muB": 0.0, "change_in_the_work_function_eV": -0.24, "atoms_around_the_adatom_A": "Ru 0.00 0.00 0.00; Mo -1.02 -1.34 -1.66; Mo 0.93 1.41 -1.66; Ga -1.87 1.32 -1.39; Mo 1.78 -1.26 -1.66; Mo -0.10 0.07 -3.79; Ga -0.09 -3.87 -1.47; Ga 3.62 1.37 -1.47"}, "saddle of the hop": {"energy_over_the_lowest_site_eV": 0.97, "place": "a short bridge", "nearest_neighbours_A": "1 Mo at 2.20", "height_over_the_clean_slab's_outermost_atom_A": 1.54, "most_displaced_atom_of_the_slab": "Ga, by 0.32 Å", "adatom's_Bader_charge_e": -0.49, "adatom's_Hirshfeld_moment_muB": 0.4, "cell's_moment_muB": 0.51, "change_in_the_work_function_eV": -0.23, "adatom's_rough_share_of_the_motion_along_the_path": 0.92, "atoms_around_the_adatom_A": "Ru 0.00 0.00 0.00; Mo 0.49 -1.28 -1.72; Ga -0.47 1.63 -1.65; Mo -2.21 -1.22 -1.74; Mo 2.26 1.29 -1.71; Mo -3.14 1.34 -1.76; Mo 3.23 -1.25 -1.78; Mo -1.30 0.03 -3.88; Mo 1.38 0.09 -3.88"}, "saddle of the exchange": {"energy_over_the_lowest_site_eV": 0.892, "nearest_neighbours_A": "1 Ga at 2.39, 1 Mo at 2.43, 2 Mo at 2.45", "height_over_the_clean_slab's_outermost_atom_A": 0.74, "most_displaced_atom_of_the_slab": "Ga, by 1.51 Å, with its neighbours 1 Ru at 2.39, 1 Mo at 2.53, 2 Mo at 2.62 Å", "adatom's_Bader_charge_e": -0.72, "adatom's_Hirshfeld_moment_muB": 0.0, "change_in_the_work_function_eV": 0.1, "adatom's_rough_share_of_the_motion_along_the_path": 0.46, "atoms_around_the_adatom_A": "Ru 0.00 0.00 0.00; Ga 1.38 1.95 0.21; Mo -1.29 -1.83 -0.95; Mo 1.61 -1.55 -0.99; Mo -2.00 1.00 -0.99; Mo -0.19 -0.27 -2.98; Mo 3.48 0.93 -0.97; Mo -0.28 3.59 -0.97; Mo -1.06 2.28 -3.10; Mo 2.50 -0.24 -3.10; Mo 1.61 2.28 -3.06"}, "end of the exchange": {"nearest_neighbours_A": "1 Ga at 2.40, 1 Mo at 2.55, 1 Mo at 2.63, 2 Mo at 2.64, 2 Mo at 2.83, 2 Mo at 2.98", "height_over_the_clean_slab's_outermost_atom_A": -0.34, "most_displaced_atom_of_the_slab": "Ga, by 2.06 Å, with its neighbours 1 Ru at 2.40, 1 Mo at 2.59, 1 Mo at 2.84, 1 Mo at 2.85 Å", "place": "in the place of the atom that it pushed out", "adatom's_Bader_charge_e": -0.91, "adatom's_Hirshfeld_moment_muB": 0.0, "change_in_the_work_function_eV": -0.04, "atoms_around_the_adatom_A": "Ru 0.00 0.00 0.00; Ga 0.84 1.20 1.90; Mo -0.87 -1.23 -2.06; Mo 0.98 1.39 -2.01; Mo 0.99 -2.45 0.11; Mo -2.64 0.12 0.11; Mo 2.82 0.11 0.17; Mo -0.84 2.70 0.17; Mo -1.73 1.35 -2.01; Mo 1.85 -1.18 -2.01; Mo -1.77 -2.50 0.05; Mo 1.92 2.72 0.11"}, "other site 1": {"energy_over_the_lowest_site_eV": 0.137, "place": "a long bridge (the lattice's own site)", "nearest_neighbours_A": "1 Mo at 2.35, 1 Ga at 2.45, 2 Mo at 2.57", "height_over_the_clean_slab's_outermost_atom_A": 1.33, "most_displaced_atom_of_the_slab": "Ga, by 0.40 Å", "adatom's_Bader_charge_e": -0.63, "adatom's_Hirshfeld_moment_muB": 0.0, "change_in_the_work_function_eV": -0.19, "atoms_around_the_adatom_A": "Ru 0.00 0.00 0.00; Mo -1.02 -1.45 -1.55; Ga 1.18 1.67 -1.35; Mo 1.78 -1.08 -1.50; Mo -1.62 1.32 -1.50; Mo 0.02 0.03 -3.68; Mo 0.00 -3.87 -1.57; Mo -3.65 -1.29 -1.57"}}, "clean_surface": {"work_function_eV": {"r²SCAN+rVV10": 4.58, "PBEsol": 4.58, "RPBE": 4.31}, "top_layer's_d_band_centre_from_the_Fermi_level_eV": {"r²SCAN+rVV10": {"Mo": -0.1}}}, "free_atom": {"moment_muB": {"r²SCAN+rVV10": 4.0, "PBEsol": 4.0, "RPBE": 4.0}}, "run_times": ["r²SCAN+rVV10 relaxation of a bulk metal in the DFT code (1 atoms): 9 s on 8 vCPUs (AMD EPYC).", "r²SCAN+rVV10 relaxation of a clean slab (64 atoms): 372 s on 16 vCPUs (AMD EPYC).", "search for sites and paths on the learned potential PET-MAD-S v1.6.0 (65 atoms): 378 s on 8 vCPUs (AMD EPYC).", "r²SCAN+rVV10 single points that steer the search in the DFT code, 7 runs (65 atoms): 150 to 661 s each on 16 vCPUs (AMD EPYC, AMD EPYC 9755, Intel Xeon).", "search for sites and paths on the learned potential PET-OMat-S v1.0.0, corrected to the DFT points so far, 2 runs (65 atoms): 261 to 348 s each on 8 vCPUs (AMD EPYC).", "r²SCAN+rVV10 points that settle a minimum, and its search for lower states, in the DFT code, 3 runs (65 atoms): 609 to 954 s each on 16 vCPUs (AMD EPYC, Intel Xeon).", "r²SCAN+rVV10 points that settle a saddle, and its search for lower states, in the DFT code, 2 runs (65 atoms): 1,535 to 1,651 s each on 16 vCPUs (AMD EPYC 9755).", "r²SCAN+rVV10 single point of a clean slab, with the search for lower states, in the DFT code (64 atoms): 580 s on 16 vCPUs (Intel Xeon).", "r²SCAN+rVV10 states of a free atom in the DFT code (1 atoms): 40 s on 8 vCPUs (AMD EPYC).", "r²SCAN+rVV10 single points for the adatom's vibrations in the DFT code, 2 runs (65 atoms): 238 to 1,010 s each on 16 vCPUs (AMD EPYC).", "PBEsol relaxation of a bulk metal in the DFT code (1 atoms): 7 s on 8 vCPUs (AMD EPYC).", "PBEsol relaxation of a clean slab, 2 runs (64 atoms): 37 to 193 s each on 16 vCPUs (AMD EPYC).", "PBEsol single point of a clean slab, with the search for lower states, in the DFT code (64 atoms): 189 s on 16 vCPUs (AMD EPYC).", "PBEsol states of a free atom in the DFT code (1 atoms): 14 s on 8 vCPUs (AMD EPYC).", "PBEsol points that settle a minimum, and its search for lower states, in the DFT code, 2 runs (65 atoms): 262 to 566 s each on 16 vCPUs (AMD EPYC, Intel Xeon).", "PBEsol points that settle a saddle, and its search for lower states, in the DFT code, 2 runs (65 atoms): 471 to 771 s each on 16 vCPUs (AMD EPYC, Intel Xeon).", "RPBE relaxation of a bulk metal in the DFT code (1 atoms): 7 s on 8 vCPUs (AMD EPYC).", "RPBE relaxation of a clean slab, 2 runs (64 atoms): 32 to 281 s each on 16 vCPUs (Intel Xeon).", "RPBE single point of a clean slab, with the search for lower states, in the DFT code (64 atoms): 425 s on 16 vCPUs (Intel Xeon).", "RPBE states of a free atom in the DFT code (1 atoms): 16 s on 8 vCPUs (AMD EPYC).", "RPBE points that settle a minimum, and its search for lower states, in the DFT code, 2 runs (65 atoms): 270 to 352 s each on 16 vCPUs (AMD EPYC, AMD EPYC 9R45).", "RPBE points that settle a saddle, and its search for lower states, in the DFT code, 2 runs (65 atoms): 544 to 759 s each on 16 vCPUs (Intel Xeon)."]}